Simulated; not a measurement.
{"material": "amorphous P₂O₅ on monolayer MoSe₂", "family": "amorphous insulators on monolayer channels", "design": {"channel": "MoSe2", "host": "P", "guest": null, "share": 0.5, "nitrogen": 0}, "what": "one periodic stack of amorphous P₂O₅ and monolayer MoSe₂, with two interfaces", "formula": "Mo12H8O99P38Se24", "method": "A stack is periodic, with one perfect trigonal prismatic sheet of 12 formula units between the two faces of a film of the insulator. The film was melted and quenched alone by the learned potential PET-MAD, with every mass set to 25 u, and four hydrogens on each face, which extra anions balance (two H₂O in an oxide). Restraints kept it within 21 Å, the anions apart, and each hydrogen on an anion near its face. That potential, with D3's dispersion, laid the sheet on the film and set the stack's height. Then r²SCAN+rVV10 relaxed its atoms for up to about eight steps at Γ, and r²SCAN at one other k-point lined up the sheet and the film's middle by the potentials at their atoms. The insulator's edges are medians over 6 cells of the glass alone, which PET-MAD quenched and r²SCAN relaxed. They are from PBE0 with 1/ε∞ of exact exchange, in one snapshot of PET-MAD's zero-point and 300 K vibrations. The sheet is cut from the 2H crystal, as r²SCAN+rVV10 relaxes that. Its edges are the free sheet's in HSE06, each moved as spin–orbit coupling moves r²SCAN's. The code is our DFT code, but for the crystal, the spin–orbit shifts and the glass's ε∞, which are VASP's.", "check_against_measurements": {"summary": "This method failed its check, against 20 barriers for holes by photoemission on MoS₂ and WS₂ of one or more layers. A change of insulator was 1.31 eV off (root mean square), where 0.5 was allowed and predicting no change gives 1.28. The values were 1.0 eV off, and the worst, one each of TiO₂ and ZnO, 2.5 eV. Three changes of channel on silica were 0.95 eV off, against 0.57. Six conduction edges by internal photoemission were from 0.4 eV too low to 1.4 eV too high. These figures are from before hydrogen was tethered to the anions in the melt. The channel's gap, which the barrier for electrons subtracts, is unchecked, as are the density, the permittivity and the bonds.", "properties": {}}, "caveats": ["The barriers rest on the dipoles of the film's faces, which the potential and the assumed amount of hydrogen set, and the standard errors leave that out. The potential feels no long-range field, and nothing keeps a film unpolarised. So a stack's barriers are for the film's middle, between faces whose own can differ by 2 eV. An insulator that is grown on a sheet may meet it quite differently, and its screening of the sheet's gap isn't included.", "A stack has a gap if r²SCAN gives it over 0.3 eV at its one k-point. The others are averaged in, and the mean is unsound if they are the majority.", "By our own rule, a cell is partly crystallised if its cations' strongest Bragg peak is over half a perfect crystal's. Glassy ones have 0.15 to 0.4 of it, and some lie between.", "The hybrid's gaps of these glasses can miss those of real films by about 2 eV either way. Silica's is 9.9 eV against a measured 8.9 (Afanas'ev and Stesmans, 2000).", "The quick quench leaves defects in some films, such as molecules of water, or silicon with under four anions."], "this_stack": {"electron_barrier_ev": 2.141, "hole_barrier_ev": 4.968, "r2scan_gap_at_one_k_point_ev": 2.007}, "mean_of_all_stacks": {"electron_barrier_ev": 2.018, "hole_barrier_ev": 5.092, "percent_with_a_gap": 81.25}, "partly_crystallised": false, "strongest_bragg_peak_of_the_cations": 0.197, "closest_pair_across_without_hydrogen": {"atoms": "Se–O", "angstrom": 3.0}, "hydrogens_on_no_anion": 0, "oxygens_with_two_or_more_hydrogens": 0, "quench_ps": 15.3, "structure_from_learned_potential": {"lattice_angstrom": [[11.46, 0.0, 0.0], [-5.73, 9.924, 0.0], [0.0, 0.0, 28.295]], "sites_fractional": [["Mo", 0.1728, 0.6599, 0.0544], ["Se", 0.8389, 0.3264, 0.9961], ["Se", 0.8399, 0.3274, 0.1131], ["Mo", 0.34, 0.9932, 0.0543], ["Se", 0.0061, 0.6599, 0.9958], ["Se", 0.0059, 0.6599, 0.1127], ["Mo", 0.1729, 0.1601, 0.0542], ["Se", 0.8395, 0.8269, 0.9963], ["Se", 0.8402, 0.8262, 0.1133], ["Mo", 0.3393, 0.4934, 0.0545], ["Se", 0.0057, 0.1595, 0.996], ["Se", 0.0075, 0.1612, 0.113], ["Mo", 0.5067, 0.8267, 0.0546], ["Se", 0.1729, 0.4935, 0.9957], ["Se", 0.1725, 0.4935, 0.113], ["Mo", 0.5069, 0.3274, 0.0545], ["Se", 0.1736, 0.9936, 0.9955], ["Se", 0.1734, 0.9936, 0.1123], ["Mo", 0.6735, 0.6599, 0.0547], ["Se", 0.3397, 0.3275, 0.996], ["Se", 0.34, 0.3265, 0.1123], ["Mo", 0.8406, 0.9933, 0.0552], ["Se", 0.5066, 0.66, 0.9961], ["Se", 0.5062, 0.6599, 0.113], ["Mo", 0.6734, 0.1598, 0.055], ["Se", 0.3399, 0.8263, 0.9959], ["Se", 0.3398, 0.8268, 0.1127], ["Mo", 0.8393, 0.4935, 0.0545], ["Se", 0.5074, 0.161, 0.9971], ["Se", 0.5059, 0.16, 0.1133], ["Mo", 0.0064, 0.8266, 0.0543], ["Se", 0.6729, 0.4937, 0.9959], ["Se", 0.673, 0.4935, 0.1133], ["Mo", 0.0062, 0.3268, 0.0544], ["Se", 0.6752, 0.9933, 0.9972], ["Se", 0.673, 0.9929, 0.1135], ["O", 0.0614, 0.9332, 0.4697], ["O", 0.1398, 0.0791, 0.2169], ["O", 0.4593, 0.0573, 0.6462], ["O", 0.5395, 0.6131, 0.3406], ["P", 0.5766, 0.7089, 0.3842], ["O", 0.9346, 0.2477, 0.8843], ["P", 0.7976, 0.308, 0.4755], ["O", 0.9843, 0.8305, 0.8245], ["O", 0.1554, 0.0411, 0.3911], ["O", 0.5027, 0.2753, 0.5217], ["O", 0.211, 0.1812, 0.459], ["O", 0.8964, 0.7175, 0.4328], ["O", 0.2738, 0.8011, 0.5374], ["O", 0.2928, 0.9702, 0.7742], ["O", 0.2429, 0.3384, 0.2145], ["P", 0.6306, 0.3344, 0.5516], ["P", 0.524, 0.2833, 0.8626], ["P", 0.1629, 0.3124, 0.3303], ["O", 0.172, 0.4188, 0.8699], ["O", 0.6334, 0.2318, 0.8648], ["O", 0.2311, 0.607, 0.8109], ["O", 0.5822, 0.5049, 0.6492], ["O", 0.2497, 0.6644, 0.2227], ["O", 0.7141, 0.0631, 0.856], ["O", 0.2002, 0.3841, 0.7845], ["O", 0.4373, 0.6898, 0.4038], ["O", 0.5337, 0.8232, 0.4834], ["P", 0.7933, 0.9429, 0.7032], ["P", 0.998, 0.7724, 0.7765], ["P", 0.8705, 0.1451, 0.8442], ["O", 0.8476, 0.7581, 0.3474], ["P", 0.4198, 0.5443, 0.3036], ["P", 0.1508, 0.1998, 0.2375], ["O", 0.1767, 0.3714, 0.4776], ["O", 0.1746, 0.8365, 0.2093], ["P", 0.2065, 0.7187, 0.4973], ["O", 0.8634, 0.237, 0.8002], ["P", 0.167, 0.2409, 0.5037], ["O", 0.0236, 0.4132, 0.7426], ["O", 0.2632, 0.0781, 0.5417], ["O", 0.67, 0.4735, 0.5705], ["O", 0.4146, 0.3243, 0.7073], ["O", 0.9024, 0.733, 0.5226], ["O", 0.0039, 0.1922, 0.2374], ["O", 0.4668, 0.286, 0.9081], ["P", 0.7851, 0.4298, 0.3867], ["O", 0.2749, 0.9699, 0.8663], ["O", 0.8996, 0.5576, 0.6958], ["O", 0.7071, 0.1747, 0.4575], ["O", 0.0861, 0.7248, 0.4724], ["O", 0.4192, 0.273, 0.6025], ["O", 0.3937, 0.0404, 0.26], ["O", 0.3003, 0.3121, 0.5333], ["O", 0.9802, 0.4799, 0.8241], ["O", 0.9407, 0.2017, 0.6484], ["P", 0.746, 0.2196, 0.3241], ["P", 0.793, 0.1073, 0.6273], ["O", 0.2944, 0.7486, 0.4488], ["O", 0.4102, 0.5417, 0.8324], ["O", 0.0911, 0.4774, 0.418], ["P", 0.1605, 0.3938, 0.732], ["O", 0.0897, 0.2443, 0.7177], ["P", 0.1157, 0.6297, 0.8287], ["P", 0.5706, 0.9501, 0.3612], ["P", 0.5462, 0.391, 0.686], ["O", 0.8781, 0.4586, 0.6121], ["P", 0.3555, 0.0228, 0.8193], ["O", 0.0949, 0.3788, 0.2973], ["O", 0.0264, 0.628, 0.2572], ["O", 0.7411, 0.9671, 0.6506], ["O", 0.6173, 0.3108, 0.6689], ["P", 0.5878, 0.0746, 0.8699], ["O", 0.6579, 0.4766, 0.7283], ["O", 0.6908, 0.0937, 0.3602], ["O", 0.8342, 0.3381, 0.3587], ["O", 0.9449, 0.3417, 0.4895], ["O", 0.605, 0.4185, 0.8353], ["O", 0.1881, 0.2233, 0.293], ["O", 0.9398, 0.3789, 0.2335], ["O", 0.3054, 0.4391, 0.3391], ["O", 0.8265, 0.6476, 0.627], ["O", 0.082, 0.802, 0.3736], ["O", 0.6287, 0.2339, 0.5873], ["P", 0.3569, 0.9495, 0.2995], ["O", 0.3117, 0.0186, 0.4489], ["O", 0.0944, 0.7092, 0.7879], ["P", 0.0445, 0.158, 0.6677], ["O", 0.8538, 0.6272, 0.7759], ["O", 0.0281, 0.8453, 0.7329], ["O", 0.3101, 0.9812, 0.3482], ["P", 0.9211, 0.717, 0.3781], ["O", 0.4802, 0.9283, 0.3181], ["O", 0.0365, 0.1507, 0.5235], ["O", 0.7529, 0.3635, 0.5186], ["O", 0.7183, 0.1753, 0.656], ["O", 0.7429, 0.7989, 0.7098], ["O", 0.494, 0.9272, 0.4075], ["O", 0.0713, 0.7072, 0.6318], ["O", 0.4501, 0.4793, 0.2646], ["O", 0.9009, 0.5713, 0.3689], ["O", 0.7834, 0.0355, 0.737], ["P", 0.1725, 0.7262, 0.2416], ["P", 0.8058, 0.5209, 0.736], ["O", 0.0869, 0.2418, 0.3716], ["O", 0.1058, 0.9581, 0.3046], ["P", 0.9822, 0.7764, 0.4803], ["P", 0.682, 0.5896, 0.6067], ["P", 0.1998, 0.0435, 0.4468], ["O", 0.249, 0.503, 0.7015], ["O", 0.49, 0.0096, 0.8265], ["P", 0.2648, 0.4865, 0.8293], ["P", 0.588, 0.1771, 0.6406], ["O", 0.9564, 0.0137, 0.6868], ["P", 0.3547, 0.216, 0.5571], ["O", 0.1495, 0.5614, 0.5036], ["O", 0.7796, 0.1124, 0.5766], ["P", 0.1555, 0.9493, 0.3507], ["O", 0.2428, 0.7994, 0.2912], ["P", 0.9718, 0.2943, 0.2628], ["O", 0.8305, 0.4288, 0.4389], ["P", 0.0899, 0.4388, 0.467], ["O", 0.4184, 0.1821, 0.825], ["O", 0.5313, 0.0143, 0.9154], ["O", 0.6455, 0.225, 0.2952], ["O", 0.8017, 0.3914, 0.762], ["O", 0.6646, 0.7048, 0.4193], ["P", 0.9216, 0.379, 0.7817], ["P", 0.4459, 0.7967, 0.4437], ["O", 0.8542, 0.1956, 0.2975], ["P", 0.9355, 0.5947, 0.6316], ["O", 0.1569, 0.1903, 0.637], ["O", 0.1285, 0.6874, 0.8757], ["O", 0.631, 0.8565, 0.3574], ["O", 0.3836, 0.6524, 0.2914], ["O", 0.9246, 0.0595, 0.831], ["O", 0.6471, 0.395, 0.3786], ["O", 0.6448, 0.6787, 0.5845], ["H", 0.3336, 0.3956, 0.2307], ["H", 0.9911, 0.5325, 0.2471], ["H", 0.1583, 0.9058, 0.223], ["H", 0.3308, 0.6487, 0.2608], ["H", 0.0385, 0.3199, 0.879], ["H", 0.5585, 0.4708, 0.8341], ["H", 0.965, 0.9045, 0.822], ["H", 0.2219, 0.8714, 0.8708]]}, "structure_after_r2scan": {"lattice_angstrom": [[11.46, 0.0, 0.0], [-5.73, 9.924, 0.0], [0.0, 0.0, 28.295]], "sites_fractional": [["Mo", 0.2182, 0.6777, 0.0558], ["Se", 0.8834, 0.3435, 0.9968], ["Se", 0.8845, 0.3441, 0.1144], ["Mo", 0.3851, 0.0114, 0.056], ["Se", 0.0512, 0.6778, 0.9972], ["Se", 0.0504, 0.6761, 0.1143], ["Mo", 0.2185, 0.1785, 0.0559], ["Se", 0.8847, 0.8444, 0.9976], ["Se", 0.8852, 0.844, 0.1153], ["Mo", 0.3843, 0.5107, 0.056], ["Se", 0.0509, 0.1772, 0.9973], ["Se", 0.0516, 0.1789, 0.1144], ["Mo", 0.5514, 0.8443, 0.0562], ["Se", 0.2182, 0.5112, 0.9969], ["Se", 0.2176, 0.5108, 0.1144], ["Mo", 0.5512, 0.3446, 0.0562], ["Se", 0.2181, 0.0113, 0.9973], ["Se", 0.2189, 0.0124, 0.1143], ["Mo", 0.7183, 0.6778, 0.0564], ["Se", 0.3848, 0.3446, 0.9971], ["Se", 0.3851, 0.3446, 0.1147], ["Mo", 0.885, 0.0105, 0.0566], ["Se", 0.5516, 0.6777, 0.9975], ["Se", 0.5507, 0.6772, 0.1149], ["Mo", 0.7177, 0.1772, 0.0561], ["Se", 0.3853, 0.8448, 0.9971], ["Se", 0.3846, 0.8447, 0.1147], ["Mo", 0.884, 0.5103, 0.0557], ["Se", 0.5513, 0.1786, 0.9979], ["Se", 0.5514, 0.1778, 0.115], ["Mo", 0.0514, 0.8445, 0.0562], ["Se", 0.7175, 0.5113, 0.9974], ["Se", 0.7182, 0.5108, 0.1149], ["Mo", 0.051, 0.3447, 0.0556], ["Se", 0.7193, 0.0103, 0.9979], ["Se", 0.7178, 0.0108, 0.1151], ["O", 0.0249, 0.9238, 0.4795], ["O", 0.0989, 0.063, 0.2252], ["O", 0.4429, 0.0414, 0.6583], ["O", 0.5005, 0.6058, 0.3465], ["P", 0.5436, 0.7104, 0.3867], ["O", 0.9588, 0.2492, 0.8671], ["P", 0.7814, 0.2925, 0.4823], ["O", 0.0323, 0.8395, 0.8088], ["O", 0.1172, 0.0368, 0.4027], ["O", 0.4536, 0.232, 0.528], ["O", 0.1721, 0.1741, 0.4705], ["O", 0.8702, 0.707, 0.4404], ["O", 0.2692, 0.8184, 0.5436], ["O", 0.2978, 0.9752, 0.7812], ["O", 0.227, 0.3238, 0.2169], ["P", 0.5864, 0.2978, 0.5556], ["P", 0.5579, 0.3033, 0.8563], ["P", 0.1282, 0.3068, 0.3345], ["O", 0.2038, 0.4136, 0.8605], ["O", 0.6665, 0.2526, 0.8459], ["O", 0.2658, 0.5999, 0.7999], ["O", 0.5538, 0.4769, 0.6513], ["O", 0.2339, 0.6992, 0.2252], ["O", 0.7377, 0.0772, 0.8354], ["O", 0.202, 0.3651, 0.7752], ["O", 0.4072, 0.6898, 0.4104], ["O", 0.5112, 0.8378, 0.4865], ["P", 0.7832, 0.9137, 0.6919], ["P", 0.0528, 0.7832, 0.7617], ["P", 0.8944, 0.1463, 0.8273], ["O", 0.8173, 0.7339, 0.3533], ["P", 0.3763, 0.5456, 0.3087], ["P", 0.1239, 0.194, 0.241], ["O", 0.1557, 0.3718, 0.4963], ["O", 0.1393, 0.8518, 0.2132], ["P", 0.1885, 0.7259, 0.5074], ["O", 0.8985, 0.2411, 0.7813], ["P", 0.1382, 0.2337, 0.5178], ["O", 0.0579, 0.425, 0.727], ["O", 0.2124, 0.0517, 0.5508], ["O", 0.6229, 0.4394, 0.571], ["O", 0.4387, 0.3236, 0.7228], ["O", 0.8579, 0.7191, 0.5288], ["O", 0.9808, 0.1974, 0.2388], ["O", 0.5427, 0.327, 0.9056], ["P", 0.7696, 0.4208, 0.3939], ["O", 0.2938, 0.9642, 0.8731], ["O", 0.9223, 0.5621, 0.6802], ["O", 0.7187, 0.1607, 0.4608], ["O", 0.0583, 0.7213, 0.4857], ["O", 0.3926, 0.2369, 0.6106], ["O", 0.356, 0.063, 0.2678], ["O", 0.2739, 0.2938, 0.5455], ["O", 0.0144, 0.4819, 0.8098], ["O", 0.925, 0.1858, 0.643], ["P", 0.7188, 0.2189, 0.3264], ["P", 0.776, 0.0923, 0.6225], ["O", 0.2654, 0.7499, 0.4561], ["O", 0.4312, 0.5155, 0.8144], ["O", 0.0765, 0.4725, 0.4325], ["P", 0.1756, 0.3765, 0.7214], ["O", 0.0804, 0.2244, 0.7101], ["P", 0.1535, 0.6297, 0.8162], ["P", 0.5333, 0.9501, 0.3626], ["P", 0.5537, 0.3851, 0.6919], ["O", 0.8395, 0.4243, 0.6042], ["P", 0.3677, 0.026, 0.8258], ["O", 0.0608, 0.3738, 0.3017], ["O", 0.002, 0.6336, 0.2595], ["O", 0.7313, 0.9483, 0.6407], ["O", 0.614, 0.2983, 0.6711], ["P", 0.628, 0.1015, 0.8602], ["O", 0.6911, 0.493, 0.7207], ["O", 0.6599, 0.09, 0.3618], ["O", 0.8138, 0.3319, 0.3623], ["O", 0.9266, 0.3521, 0.5053], ["O", 0.6047, 0.4193, 0.82], ["O", 0.1579, 0.2227, 0.2968], ["O", 0.9182, 0.3866, 0.2369], ["O", 0.2671, 0.4338, 0.3456], ["O", 0.7928, 0.6139, 0.6236], ["O", 0.0565, 0.8019, 0.3821], ["O", 0.5933, 0.201, 0.5909], ["P", 0.3211, 0.966, 0.3051], ["O", 0.2769, 0.0155, 0.4581], ["O", 0.1403, 0.7107, 0.7738], ["P", 0.0313, 0.1426, 0.6602], ["O", 0.9023, 0.639, 0.7621], ["O", 0.0779, 0.8469, 0.7163], ["O", 0.2747, 0.9897, 0.3553], ["P", 0.8965, 0.7054, 0.3859], ["O", 0.4431, 0.9401, 0.3209], ["O", 0.0064, 0.1454, 0.5369], ["O", 0.6993, 0.3257, 0.5186], ["O", 0.7009, 0.1501, 0.6559], ["O", 0.7405, 0.7702, 0.6925], ["O", 0.4576, 0.9259, 0.4094], ["O", 0.0335, 0.676, 0.6013], ["O", 0.4082, 0.4773, 0.2709], ["O", 0.8888, 0.5641, 0.3787], ["O", 0.7676, 0.9945, 0.729], ["P", 0.1415, 0.7474, 0.2453], ["P", 0.8386, 0.5308, 0.7239], ["O", 0.0483, 0.2309, 0.3745], ["O", 0.0606, 0.9608, 0.3166], ["P", 0.9486, 0.7671, 0.4893], ["P", 0.6459, 0.5609, 0.6073], ["P", 0.1631, 0.0377, 0.4576], ["O", 0.2789, 0.4688, 0.6899], ["O", 0.5033, 0.0148, 0.8268], ["P", 0.288, 0.4719, 0.8177], ["P", 0.5698, 0.1564, 0.6459], ["O", 0.9484, 0.995, 0.6761], ["P", 0.3166, 0.1852, 0.5665], ["O", 0.138, 0.5702, 0.5163], ["O", 0.7566, 0.1062, 0.5727], ["P", 0.1188, 0.951, 0.3606], ["O", 0.2064, 0.8159, 0.2952], ["P", 0.9448, 0.2951, 0.2644], ["O", 0.8146, 0.4125, 0.4453], ["P", 0.073, 0.4414, 0.4823], ["O", 0.4237, 0.1821, 0.8332], ["O", 0.6088, 0.0701, 0.91], ["O", 0.6176, 0.232, 0.3007], ["O", 0.8348, 0.3999, 0.7472], ["O", 0.645, 0.7255, 0.4198], ["P", 0.9548, 0.3857, 0.7668], ["P", 0.4172, 0.8008, 0.4482], ["O", 0.8203, 0.1919, 0.2969], ["P", 0.9063, 0.5666, 0.6182], ["O", 0.1435, 0.1832, 0.6284], ["O", 0.161, 0.6849, 0.863], ["O", 0.583, 0.8493, 0.3557], ["O", 0.3376, 0.6487, 0.2983], ["O", 0.9447, 0.0573, 0.8143], ["O", 0.6322, 0.3909, 0.3877], ["O", 0.6044, 0.6478, 0.586], ["H", 0.3101, 0.3916, 0.2378], ["H", 0.969, 0.539, 0.2477], ["H", 0.1211, 0.9263, 0.2217], ["H", 0.2777, 0.6709, 0.2508], ["H", 0.0638, 0.3149, 0.8659], ["H", 0.5442, 0.4589, 0.8181], ["H", 0.0152, 0.915, 0.8062], ["H", 0.2405, 0.8651, 0.8734]]}, "definitions": "The barrier for holes is the channel's valence edge less the insulator's, and that for electrons is the insulator's conduction edge less the channel's. By our own rule, the glass's valence edge passes over one filled level for every 20 anions, which in oxides usually puts it 0.2 to 0.7 eV under the highest, and with nitrogen can put it further. Its conduction edge passes over up to as many empty levels that are spread over fewer than ten atoms.", "run_times": ["r²SCAN and HSE06 on the channel in our DFT code, 2 runs (3 to 12 atoms): 10 to 58 s each on 16 vCPUs (AMD EPYC).", "melt, quench and vibrations of the glass with PET-MAD, 6 runs (112 atoms): 2,227 to 4,585 s each on 4 vCPUs (AMD EPYC).", "r²SCAN relaxation of the glass in our DFT code, 6 runs (112 atoms): 419 to 1,302 s each on 16 vCPUs (AMD EPYC, Intel Xeon).", "levels of the glass in our DFT code, once with HSE06 and twice with dielectric-dependent PBE0, 6 runs (112 atoms): 231 to 445 s each on 16 vCPUs (AMD EPYC, Intel Xeon).", "melt and quench of the film with PET-MAD, 16 runs (145 atoms): 1,246 to 2,628 s each on 4 vCPUs (AMD EPYC, Intel Xeon).", "relaxation of the sheet on the film with PET-MAD and D3, 16 runs (181 atoms): 330 to 642 s each on 4 vCPUs (AMD EPYC, Intel Xeon).", "r²SCAN+rVV10 relaxation of the stack in our DFT code, 16 runs (181 atoms): 85 to 397 s each on 16 vCPUs (AMD EPYC, Intel Xeon)."]}